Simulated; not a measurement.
{"formula": "Mg3MnS4", "space_group": "P-43m", "property": "band gap", "method": {"name": "HSE06, without phonons or spin–orbit coupling", "program": "dft", "known_error": "In our tests on eight chalcogenides of divalent manganese, HSE06 missed the measured gap by 0.3 eV on average, and was about 1 eV too narrow in the one oxide."}, "notes": ["Whether the gap is direct is judged in the zone of the magnetic cell, which is twice as large as the crystal's primitive cell and folds its bands.", "Excitations within a partly filled d shell can absorb light far below this gap.", "The remaining notes are on the crystal's structure and ground state.", "r²SCAN can choose the wrong magnetic order, or give one to a crystal that really has none."], "values": {"band_gap_eV": 3.95, "gap_type": "indirect", "least_direct_gap_eV": 3.99}, "structure": {"cell": {"a": 5.645}, "sites": [["Mg", "3c", 0, 0.5, 0.5], ["Mn", "1a", 0, 0, 0], ["S", "4e", 0.2484, 0.2484, 0.2484]], "relaxed_in": "r²SCAN", "starting_structure": "a calculated one, made by putting other elements into a structure from the Materials Project or the Crystallography Open Database and relaxing it with the learned potential PET-OMat"}, "ground_state": {"method": "r²SCAN", "program": "dft", "energy_above_hull_meV_per_atom": 34, "band_gap_eV": 3.03, "magnetic_order": "antiferromagnetic"}, "notes_on_the_results": {"notes": ["The remaining notes are on the crystal's structure and ground state.", "Another structure of this formula, one from Alexandria in space group P2/c, lies 15 meV per atom below the crystal."]}, "run_times": {"this_property": ["HSE06 single point (16 atoms, 16 k-points, spin-polarised): 18 s on 16 vCPUs (AMD EPYC)."]}}